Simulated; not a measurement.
{"formula": "RbCrI3", "space_group": "C2/c", "property": "surface energy and band edges", "of": {"face": "(0 0 1)", "termination": "half a plane of Cr, with I at 1.21 Å beneath it as cut"}, "method": {"name": "r²SCAN+U+rVV10 (U = 1 eV on Cr) on a slab", "program": "dft"}, "notes": ["The cut leaves half of one plane on each side, and a face that ends in a whole plane can have very different values.", "The cut breaks 5.5 Cr–I (2.76 to 3.15 Å) and 3.7 Rb–I (3.63 Å) bonds per nm², for the two new faces together.", "In the slab, the orbitals that have a U started from the crystal's own filling. The free atoms were slightly shaken. The outer ions' other fillings weren't searched, and one may lie lower.", "The slab is bare and stoichiometric. A learned potential (PET-OMat) chose its cut and starting positions, from which r²SCAN+U+rVV10 relaxed it, with its middle held.", "The values leave out spin–orbit coupling.", "The remaining notes are on the crystal's structure and ground state.", "A real form can lie above another if it is made at high pressure or temperature. DFT can also misrank two forms, as r²SCAN puts rutile above anatase, and hcp Co above bcc.", "In our tests on five chlorides and bromides, the gap in r²SCAN with a U was up to 1.5 eV too narrow.", "r²SCAN+U+rVV10 can choose the wrong magnetic order, or give one to a crystal that really has none."], "caution": "Some of these results are doubtful; see the notes after them.", "structure": {"cell": {"a": 13.615, "b": 7.961, "c": 14.181, "beta": 96.84}, "sites": [["Rb", "8f", 0.1607, 0.4783, 0.3681], ["Cr", "4a", 0, 0, 0], ["Cr", "4e", 0, 0.9689, 0.25], ["I", "8f", 0.0832, 0.2173, 0.1439], ["I", "8f", 0.088, 0.2726, 0.6474], ["I", "8f", 0.1713, 0.0138, 0.9144]], "relaxed_in": "r²SCAN+U+rVV10 (U = 1 eV on Cr)", "starting_structure": "a measured one from the Crystallography Open Database", "slab": {"atoms": 40, "thickness_A": 14.1, "surface_cell": {"a": 7.89, "b": 13.75, "gamma": 90.6}}}, "values": {"surface_energy_J_per_m2": null, "ionisation_energy_eV": null, "electron_affinity_eV": null}, "ground_state": {"method": "r²SCAN+U+rVV10", "program": "dft", "energy_above_hull_meV_per_atom": 16, "magnetic_order": "ferrimagnetic"}, "notes_on_the_results": {"notes": ["The slab, or the cell that it's set against, may not have kept the crystal's state of spins and orbitals, since the slab has under a quarter of that cell's gap. So its figures are unreliable, and none is given as a value.", "The remaining notes are on the crystal's structure and ground state.", "The crystal's relaxation began in space group C2 with 20 atoms in the primitive cell, and ended within 0.03 Å of the higher symmetry of space group C2/c.", "The crystal lies 16 meV per atom above another structure of this formula, one from our own calculations in space group P2_1/c.", "Its opposed Cr moments are equal, as in an antiferromagnet, and it counts as ferrimagnetic only because no symmetry relates their sites."], "on_the_method": {"known_error": "None applies, since it gives no value."}}, "run_times": {"this_property": ["The learned potential PET-OMat, first guess at the structure, which DFT may not use (20 atoms): 10 s on 4 vCPUs (AMD EPYC).", "The learned potential PET-OMat, screening and relaxations of candidate slabs, 3 runs (at most 96 atoms): from 62 s (1 face) to 6.7 min (15 faces) on 16 vCPUs (Intel Xeon), summing to 9.0 min.", "r²SCAN+U+rVV10 relaxation in a fixed cell, 15 runs (spin-polarised): from 40 s (20 atoms, 9 k-points, cell with vacuum, 6 steps) to 10 min (40 atoms, 15 k-points, cell with vacuum, 4 steps) on 16 vCPUs, summing to 65 min.", "r²SCAN+U+rVV10 single point, 21 runs (spin-polarised): from 14 s (20 atoms, 9 k-points, cell with vacuum) to 13 min (40 atoms, 140 k-points) on 16 vCPUs, summing to 50 min.", "r²SCAN+U+rVV10 single point with band energies, 5 runs (spin-polarised): from 29 s (20 atoms, 15 k-points, bands at 1 k-point) to 11 min (60 atoms, 6 k-points, bands at 17 k-points, cell with vacuum) on 16 vCPUs, summing to 34 min.", "HSE06 single point with band energies (20 atoms, 15 k-points, bands at 3 k-points, spin-polarised): 1.9 min on 32 vCPUs (Intel Xeon).", "HSE06 single point, 2 runs (40 atoms, 2 k-points, spin-polarised, cell with vacuum): 33 to 38 min each on 32 vCPUs (Intel Xeon).", "HSE06 single point, 2 runs (20 atoms, 9 k-points, spin-polarised, cell with vacuum): 56 to 62 min each on 16 vCPUs (Intel Xeon).", "Together these used 112 vCPU-hours.", "These runs were for 5 cuts of its faces together."]}}